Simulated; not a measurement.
{"formula": "TlNbH2Cl8", "space_group": "P-1", "property": "Bader charges", "method": {"name": "r²SCAN+rVV10, with Bader's analysis of the density", "program": "our DFT code", "known_error": "In our tests on over 100 crystals, our DFT code's and VASP's mean charges of an element differed by 0.01 e in the median, and by about 0.3 e at most, in perchlorates, where our DFT code's match a calculation with all the electrons."}, "notes": ["Sites are numbered by element in the order of the structure's list, and are given only where an element's atoms differ by 0.05 e or more.", "A Bader charge is not an oxidation state: in a salt it's usually smaller, and in an alloy it also counts how the atoms share the space.", "Our own script averages the atoms' charges, and gives any maximum of the density on a bond between two like atoms of a non-metal or metalloid to those atoms.", "The values leave out spin–orbit coupling.", "The remaining notes are on the crystal's structure and ground state.", "The gap of a halide in r²SCAN+rVV10 is typically 25 to 35% too narrow, by our tests."], "caution": "The crystal's structure or ground state is in some doubt; see the notes after the results.", "values": {"mean_charges_e": {"Tl": 0.82, "Nb": 2.46, "H": 0.36, "Cl": -0.5}, "charges_of_unlike_sites_e": {"Cl1": -0.37, "Cl2": -0.53, "Cl3": -0.55, "Cl4": -0.56}, "mean_basin_volumes_Å3": {"Tl": 30.0, "Nb": 10.7, "H": 3.7, "Cl": 29.7}}, "structure": {"cell": {"a": 6.306, "b": 7.154, "c": 6.487, "alpha": 89.26, "beta": 96.27, "gamma": 100.62}, "sites": [["Tl", "1a", 0, 0, 0], ["Nb", "1e", 0.5, 0.5, 0], ["H", "2i", 0.3684, 0.8153, 0.6141], ["Cl", "2i", 0.1969, 0.8917, 0.5684], ["Cl", "2i", 0.1591, 0.4235, 0.8039], ["Cl", "2i", 0.4087, 0.7812, 0.1195], ["Cl", "2i", 0.3539, 0.3293, 0.2875]], "relaxed_in": "r²SCAN+rVV10", "starting_structure": "a calculated one from the Alexandria database"}, "ground_state": {"method": "r²SCAN+rVV10", "program": "our DFT code", "energy_above_hull_meV_per_atom": 14, "magnetic_order": "none"}, "notes_on_the_results": {"notes": ["The remaining notes are on the crystal's structure and ground state.", "The crystal's relaxation moved far from the starting structure."]}, "run_times": {"this_property": ["Our DFT code, r²SCAN+rVV10 single point with Bader charges (12 atoms, 144 k-points): 14 s on 16 vCPUs (Intel Xeon)."]}}